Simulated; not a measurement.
{"series": "The ions of IrOIₙ, in the gas", "what_changes": "the number of I ligands, n", "about": "These values are gathered from the members' own records, and the series may have further members that aren't given here. A pair of members is compared in the methods that have both. The methods disagree on it if two put it in opposite orders, each by more than any stated margin, and it's otherwise too close to tell if one is within that margin. Signs are counted likewise. A percentage is null where the mean size is within the margin. Agreement between methods doesn't show that they're right.", "quantities": [{"quantity": "the vertical ionisation energy, in eV", "methods_and_checks": ["Single points in PySCF, in a triple-zeta basis with diffuse functions (quadruple zeta for CCSD(T)), on ωB97X-D3(BJ) structures, with a shared spin–orbit shift and, unless the value is vertical, zero-point energy. A member may never have been made. The check that follows covers only the members that are marked as within it. On 24 measured vertical ionisation energies of transition metals' compounds (d⁰ and d¹⁰ halides and oxides, metallocenes and two carbonyls), ωB97M-V is off by a mean of 0.22 eV (2.3%), which passes the limit of 5% that was set beforehand, as do its trends."], "members": [{"member": "IrO", "note": "The methods disagree on the spin of IrO: the doublet is lower in r²SCAN-D4, by up to 0.04 eV. The relaxed IrO is taken as the quartet in every method.", "ωB97M-V": 9.37, "PBE0-D3(BJ)": 9.28, "r²SCAN-D4": 9.15, "B2GP-PLYP-D3(BJ)": 9.45, "CCSD(T)": 9.28}, {"member": "IrOI", "note": "The methods disagree on the spin of IrOI: the triplet is lower in PBE0-D3(BJ), by up to 0.02 eV. The relaxed IrOI is taken as the singlet in every method. In ωB97M-V, IrOI⁺ at the neutral's structure is a mixture of spins (⟨S²⟩ is 1.11, against 0.75 for a pure doublet), and no energy is corrected for that. Its own record has more doubts.", "ωB97M-V": 9.46, "PBE0-D3(BJ)": 9.27, "r²SCAN-D4": 9.17, "B2GP-PLYP-D3(BJ)": 9.44, "CCSD(T)": 9.36}, {"member": "IrOI2", "ωB97M-V": 9.12, "PBE0-D3(BJ)": 8.82, "r²SCAN-D4": 8.57, "B2GP-PLYP-D3(BJ)": 8.66, "CCSD(T)": 8.84}], "agreement": {"margin": 0.05, "all methods": {"on_each_member's_sign": {"agree": 3, "disagree": 0}, "on_each_pair's_order": {"agree": 2, "disagree": 0, "too_close_to_tell": 1}}, "PBE0-D3(BJ) against ωB97M-V": {"on_each_member's_sign": {"agree": 3, "disagree": 0}, "on_each_pair's_order": {"agree": 2, "disagree": 0, "too_close_to_tell": 1}, "mean_difference": -0.193, "mean_absolute_difference_as_percent_of_the_mean_size": 2.1, "mean_absolute_difference_in_changes_between_members_as_percent_of_their_mean_size": 61.8}, "r²SCAN-D4 against ωB97M-V": {"on_each_member's_sign": {"agree": 3, "disagree": 0}, "on_each_pair's_order": {"agree": 2, "disagree": 0, "too_close_to_tell": 1}, "mean_difference": -0.353, "mean_absolute_difference_as_percent_of_the_mean_size": 3.8, "mean_absolute_difference_in_changes_between_members_as_percent_of_their_mean_size": 97.1}, "B2GP-PLYP-D3(BJ) against ωB97M-V": {"on_each_member's_sign": {"agree": 3, "disagree": 0}, "on_each_pair's_order": {"agree": 2, "disagree": 0, "too_close_to_tell": 1}, "mean_difference": -0.133, "mean_absolute_difference_as_percent_of_the_mean_size": 2.0, "mean_absolute_difference_in_changes_between_members_as_percent_of_their_mean_size": 158.8}, "CCSD(T) against ωB97M-V": {"on_each_member's_sign": {"agree": 3, "disagree": 0}, "on_each_pair's_order": {"agree": 3, "disagree": 0}, "mean_difference": -0.157, "mean_absolute_difference_as_percent_of_the_mean_size": 1.7, "mean_absolute_difference_in_changes_between_members_as_percent_of_their_mean_size": 55.9}}}, {"quantity": "the adiabatic ionisation energy, in eV", "methods_and_checks": ["Single points in PySCF, in a triple-zeta basis with diffuse functions (quadruple zeta for CCSD(T)), on ωB97X-D3(BJ) structures, with a shared spin–orbit shift and, unless the value is vertical, zero-point energy. A member may never have been made. Each ion has the lowest form that any start reached. Other isomers weren't searched for, and may lie lower. The check that follows covers only the members that are marked as within it. On 23 measured adiabatic ionisation energies of transition metals' compounds (small oxides, carbonyls, Cp compounds and three monofluorides), ωB97M-V is off by a mean of 0.22 eV (2.9%), which passes the limit of 5% that was set beforehand, as do its trends."], "members": [{"member": "IrO", "note": "The methods disagree on the spin of IrO: the doublet is lower in r²SCAN-D4, by up to 0.04 eV. The relaxed IrO is taken as the quartet in every method.", "ωB97M-V": 9.36, "PBE0-D3(BJ)": 9.28, "r²SCAN-D4": 9.14, "B2GP-PLYP-D3(BJ)": 9.46, "CCSD(T)": 9.27}, {"member": "IrOI", "note": "The methods disagree on the spin of IrOI: the triplet is lower in PBE0-D3(BJ), by up to 0.02 eV. The relaxed IrOI is taken as the singlet in every method. In ωB97M-V, IrOI is a mixture of spins (⟨S²⟩ is 0.40, against 0.00 for a pure singlet), and no energy is corrected for that. Its own record has more doubts.", "ωB97M-V": 9.36, "PBE0-D3(BJ)": 9.16, "r²SCAN-D4": 9.06, "B2GP-PLYP-D3(BJ)": 9.29, "CCSD(T)": 9.33}, {"member": "IrOI2", "note": "ωB97M-V is 0.42 eV from CCSD(T) for this value, so the main value is unsure. The triplet of IrOI2⁺ lies too close to its singlet to be sure of its spin.", "ωB97M-V": 9.07, "PBE0-D3(BJ)": 8.79, "r²SCAN-D4": 8.57, "B2GP-PLYP-D3(BJ)": 8.48, "CCSD(T)": 8.65}], "agreement": {"margin": 0.05, "all methods": {"on_each_member's_sign": {"agree": 3, "disagree": 0}, "on_each_pair's_order": {"agree": 2, "disagree": 1}}, "PBE0-D3(BJ) against ωB97M-V": {"on_each_member's_sign": {"agree": 3, "disagree": 0}, "on_each_pair's_order": {"agree": 2, "disagree": 0, "too_close_to_tell": 1}, "mean_difference": -0.187, "mean_absolute_difference_as_percent_of_the_mean_size": 2.0, "mean_absolute_difference_in_changes_between_members_as_percent_of_their_mean_size": 69.0}, "r²SCAN-D4 against ωB97M-V": {"on_each_member's_sign": {"agree": 3, "disagree": 0}, "on_each_pair's_order": {"agree": 2, "disagree": 0, "too_close_to_tell": 1}, "mean_difference": -0.34, "mean_absolute_difference_as_percent_of_the_mean_size": 3.7, "mean_absolute_difference_in_changes_between_members_as_percent_of_their_mean_size": 96.6}, "B2GP-PLYP-D3(BJ) against ωB97M-V": {"on_each_member's_sign": {"agree": 3, "disagree": 0}, "on_each_pair's_order": {"agree": 2, "disagree": 0, "too_close_to_tell": 1}, "mean_difference": -0.187, "mean_absolute_difference_as_percent_of_the_mean_size": 2.7, "mean_absolute_difference_in_changes_between_members_as_percent_of_their_mean_size": 237.9}, "CCSD(T) against ωB97M-V": {"on_each_member's_sign": {"agree": 3, "disagree": 0}, "on_each_pair's_order": {"agree": 2, "disagree": 0, "too_close_to_tell": 1}, "mean_difference": -0.18, "mean_absolute_difference_as_percent_of_the_mean_size": 1.9, "mean_absolute_difference_in_changes_between_members_as_percent_of_their_mean_size": 134.5}}}, {"quantity": "the adiabatic electron affinity, in eV", "methods_and_checks": ["Single points in PySCF, in a triple-zeta basis with diffuse functions (quadruple zeta for CCSD(T)), on ωB97X-D3(BJ) structures, with a shared spin–orbit shift and, unless the value is vertical, zero-point energy. A member may never have been made. Each ion has the lowest form that any start reached. Other isomers weren't searched for, and may lie lower. The check that follows covers only the members that are marked as within it. On 36 measured adiabatic electron affinities of transition metals' compounds (mostly oxides and carbonyls, with only two halides), ωB97M-V is off by a mean of 0.20 eV (9.8%), which passes the limit of 12% that was set beforehand, as do its trends."], "members": [{"member": "IrO", "note": "The methods disagree on the spin of IrO: the doublet is lower in r²SCAN-D4, by up to 0.04 eV. The relaxed IrO is taken as the quartet in every method. The spin–orbit shift, which is only rough for a transition metal's ions, is 0.25 eV for this value.", "ωB97M-V": 1.89, "PBE0-D3(BJ)": 1.97, "r²SCAN-D4": 2.22, "B2GP-PLYP-D3(BJ)": 2.02, "CCSD(T)": 2.19}, {"member": "IrOI", "note": "The methods disagree on the spin of IrOI: the triplet is lower in PBE0-D3(BJ), by up to 0.02 eV. The relaxed IrOI is taken as the singlet in every method. The methods disagree on the spin of IrOI⁻: the quartet is lower in ωB97M-V, by up to 0.02 eV. The relaxed IrOI⁻ is taken as the doublet in every method. Its own record has more doubts.", "ωB97M-V": 2.78, "PBE0-D3(BJ)": 2.7, "r²SCAN-D4": 2.64, "B2GP-PLYP-D3(BJ)": 2.62, "CCSD(T)": 2.7}, {"member": "IrOI2", "ωB97M-V": 3.03, "PBE0-D3(BJ)": 2.83, "r²SCAN-D4": 2.71, "B2GP-PLYP-D3(BJ)": 2.7, "CCSD(T)": 2.83}], "agreement": {"margin": 0.05, "all methods": {"on_each_member's_sign": {"agree": 3, "disagree": 0}, "on_each_pair's_order": {"agree": 3, "disagree": 0}}, "PBE0-D3(BJ) against ωB97M-V": {"on_each_member's_sign": {"agree": 3, "disagree": 0}, "on_each_pair's_order": {"agree": 3, "disagree": 0}, "mean_difference": -0.0667, "mean_absolute_difference_as_percent_of_the_mean_size": 4.7, "mean_absolute_difference_in_changes_between_members_as_percent_of_their_mean_size": 24.6}, "r²SCAN-D4 against ωB97M-V": {"on_each_member's_sign": {"agree": 3, "disagree": 0}, "on_each_pair's_order": {"agree": 3, "disagree": 0}, "mean_difference": -0.0433, "mean_absolute_difference_as_percent_of_the_mean_size": 10.3, "mean_absolute_difference_in_changes_between_members_as_percent_of_their_mean_size": 57.0}, "B2GP-PLYP-D3(BJ) against ωB97M-V": {"on_each_member's_sign": {"agree": 3, "disagree": 0}, "on_each_pair's_order": {"agree": 3, "disagree": 0}, "mean_difference": -0.12, "mean_absolute_difference_as_percent_of_the_mean_size": 8.1, "mean_absolute_difference_in_changes_between_members_as_percent_of_their_mean_size": 40.4}, "CCSD(T) against ωB97M-V": {"on_each_member's_sign": {"agree": 3, "disagree": 0}, "on_each_pair's_order": {"agree": 3, "disagree": 0}, "mean_difference": 0.00667, "mean_absolute_difference_as_percent_of_the_mean_size": 7.5, "mean_absolute_difference_in_changes_between_members_as_percent_of_their_mean_size": 43.9}}}, {"quantity": "the peak of the total cross section for ionisation by electrons, in Å²", "methods_and_checks": ["The binary-encounter-Bethe (BEB) model, on PySCF's Hartree–Fock orbitals with its threshold moved to DFT's ionisation energy, or on G₀W₀'s levels from ωB97X-D3(BJ). Both have core potentials beyond Ne. On 1 measured peak cross section of a transition metal's compound, BEB on Hartree–Fock's levels is off by 0.30 Å² (2.0%), but that is too few to judge."], "members": [{"member": "IrO", "note": "The methods disagree on the spin of IrO: the doublet is lower in r²SCAN-D4, by up to 0.04 eV. The relaxed IrO is taken as the quartet in every method.", "BEB on Hartree–Fock's levels": 7.46, "BEB on G₀W₀'s levels": 8.83}, {"member": "IrOI", "note": "The methods disagree on the spin of IrOI: the triplet is lower in PBE0-D3(BJ), by up to 0.02 eV. The relaxed IrOI is taken as the singlet in every method. In ωB97M-V, IrOI is a mixture of spins (⟨S²⟩ is 0.40, against 0.00 for a pure singlet), and no energy is corrected for that.", "BEB on Hartree–Fock's levels": 11.1, "BEB on G₀W₀'s levels": 12.7}, {"member": "IrOI2", "BEB on Hartree–Fock's levels": 15.2, "BEB on G₀W₀'s levels": 17.8}], "agreement": {"BEB on G₀W₀'s levels against BEB on Hartree–Fock's levels": {"on_each_member's_sign": {"agree": 3, "disagree": 0}, "on_each_pair's_order": {"agree": 3, "disagree": 0}, "mean_difference": 1.86, "mean_absolute_difference_as_percent_of_the_mean_size": 16.5, "mean_absolute_difference_in_changes_between_members_as_percent_of_their_mean_size": 15.9}}}, {"quantity": "the mean static electronic polarisability, in Å³", "methods_and_checks": ["ωB97M-V without its VV10 term, in PySCF, with all electrons in x2c-TZVPPall and diffuse functions. The polarisability is the electronic part alone, from the dipole in small static fields. The check that follows covers only the members that are marked as within it. On 16 measured polarisabilities (of hydrides, halides, three metallocenes and OsO4), ωB97M-V is off by a mean of 0.31 Å³ (3.6%), which passes the limit of 6% that was set beforehand, as do its trends."], "members": [{"member": "IrO", "note": "The methods disagree on the spin of IrO: the doublet is lower in r²SCAN-D4, by up to 0.04 eV. The relaxed IrO is taken as the quartet in every method.", "ωB97M-V": 6.28}, {"member": "IrOI", "note": "The methods disagree on the spin of IrOI: the triplet is lower in PBE0-D3(BJ), by up to 0.02 eV. The relaxed IrOI is taken as the singlet in every method. In ωB97M-V, IrOI is a mixture of spins (⟨S²⟩ is 0.40, against 0.00 for a pure singlet), and no energy is corrected for that.", "ωB97M-V": 11.8}, {"member": "IrOI2", "ωB97M-V": 17.1}]}]}